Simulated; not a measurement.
{"material": "amorphous Hf₀.₆Nb₀.₄O₂.₂ on 4H-SiC", "family": "amorphous insulators on GaN and silicon carbide", "design": {"channel": "4H-SiC", "host": "Hf", "guest": "Nb", "share": 0.4, "nitrogen": 0}, "what": "one periodic stack of amorphous Hf₀.₆Nb₀.₄O₂.₂ and 4H-SiC(0001), with two interfaces", "formula": "Hf18Nb12C120H24O78Si120", "method": "Quenched from the melt with the learned potential PET-MAD, and partly relaxed in r²SCAN with the channel's inner planes held. The barriers use this stack's line-up, HSE06 edges for the channel, and dielectric-dependent PBE0 edges for the vibrating glass. The channel is two mirrored halves, whose backs are capped with hydrogen and face each other across a gap.", "check_against_measurements": {"summary": "Barriers for holes were compared with 18 photoemission values from three groups, mostly of simple oxides on GaN. A change of insulator within one group's values was 0.63 eV off, against 1.03 eV for predicting no change, but among the metal oxides alone it was hardly better than predicting no change. Barriers for electrons failed the same check (1.6 eV off, no better than no change), and oxynitrides, the interface's own dipole and the other properties are unchecked.", "properties": {"barrier for holes": {"bar": "missed, with an error in a change of 0.63 eV, where 0.5 was allowed and predicting no change gives 1.03", "least_change_taken_as_resolved": "0.65 eV"}}, "failed": {"barrier for electrons": "an error in a change of 1.63 eV, against a bar of 0.50 and 1.60 for predicting no change"}}, "known_limit": "Against 12 measured cases on GaN and SiC, ten of this method's conduction edges were within about 0.8 eV, as often high as low. MgO's was about 3 eV too low, and that of an oxide of Al and Ti 1.5 eV too high. So a change in the barrier for electrons between insulators was no better than predicting none.", "caveats": ["By our own rule, a cell is partly crystallised if its cations' strongest Bragg peak is over half a perfect crystal's. Glassy ones have 0.15 to 0.4 of it, and some lie between.", "The hybrid's gaps of these glasses can miss those of real films by about 2 eV either way. Silica's is 9.9 eV against a measured 8.9 (Afanas'ev and Stesmans, 2000), and MgO's barriers on GaN are 2.3 eV for holes and 0.1 for electrons, against a measured 1.2 and 2.8 (Supardan and colleagues, 2019)."], "against_photoemission": "This very pair wasn't compared. In the check's HfO₂ on 4H-SiC, the insulator's conduction edge over the channel's valence edge is 0.23 eV above one group's measured value, and the barrier for holes is 0.57 eV above one group's measured value. This design may miss by another amount.", "quench_ps": 14.1, "partly_crystallised": false, "strongest_bragg_peak_of_the_cations": 0.319, "barriers_ev": {"electrons": 0.216, "holes": 2.17}, "r2scan_gap_at_one_k_point_ev": 0.927, "largest_force_left_ev_angstrom": 0.522, "structure_from_learned_potential": {"lattice_angstrom": [[9.228, 5.328, 0.0], [-9.228, 5.328, 0.0], [0.0, 0.0, 44.077]], "sites_fractional": [["Si", 0.9959, 0.5033, 0.6217], ["Si", 0.1607, 0.8396, 0.6232], ["Si", 0.9891, 0.9973, 0.6228], ["Si", 0.1639, 0.34, 0.6235], ["Si", 0.3261, 0.669, 0.6232], ["Si", 0.3262, 0.1685, 0.6226], ["Si", 0.4932, 0.4986, 0.6216], ["Si", 0.6597, 0.8303, 0.6225], ["Si", 0.5015, 0.0058, 0.6234], ["Si", 0.6624, 0.3349, 0.6207], ["Si", 0.828, 0.669, 0.6215], ["Si", 0.8302, 0.1695, 0.6209], ["C", 0.1617, 0.6714, 0.6083], ["C", 0.3321, 0.0032, 0.6092], ["C", 0.1584, 0.1677, 0.6089], ["C", 0.3293, 0.5035, 0.6078], ["C", 0.4954, 0.8353, 0.6091], ["C", 0.4939, 0.3325, 0.6075], ["C", 0.6609, 0.6654, 0.6075], ["C", 0.8264, 0.9995, 0.608], ["C", 0.6642, 0.1688, 0.6069], ["C", 0.8302, 0.503, 0.6073], ["C", 0.9945, 0.8353, 0.6074], ["C", 0.9978, 0.3369, 0.6081], ["Si", 0.1658, 0.6677, 0.5652], ["Si", 0.3334, 0.0006, 0.5655], ["Si", 0.165, 0.1669, 0.5654], ["Si", 0.3326, 0.5006, 0.565], ["Si", 0.499, 0.8336, 0.5654], ["Si", 0.4986, 0.3329, 0.5647], ["Si", 0.6655, 0.6663, 0.5647], ["Si", 0.8323, 0.9997, 0.5649], ["Si", 0.6659, 0.1666, 0.5645], ["Si", 0.8332, 0.5008, 0.5646], ["Si", 0.9992, 0.8337, 0.5648], ["Si", 0.0001, 0.3341, 0.5649], ["C", 0.1667, 0.5, 0.5505], ["C", 0.3333, 0.8333, 0.5505], ["C", 0.1667, 1.0, 0.5505], ["C", 0.3333, 0.3333, 0.5505], ["C", 0.5, 0.6667, 0.5505], ["C", 0.5, 0.1667, 0.5505], ["C", 0.6667, 0.5, 0.5505], ["C", 0.8333, 0.8333, 0.5505], ["C", 0.6667, 1.0, 0.5505], ["C", 0.8333, 0.3333, 0.5505], ["C", 0.0, 0.6667, 0.5505], ["C", 0.0, 0.1667, 0.5505], ["Si", 0.1667, 0.5, 0.5075], ["Si", 0.3333, 0.8333, 0.5075], ["Si", 0.1667, 1.0, 0.5075], ["Si", 0.3333, 0.3333, 0.5075], ["Si", 0.5, 0.6667, 0.5075], ["Si", 0.5, 0.1667, 0.5075], ["Si", 0.6667, 0.5, 0.5075], ["Si", 0.8333, 0.8333, 0.5075], ["Si", 0.6667, 1.0, 0.5075], ["Si", 0.8333, 0.3333, 0.5075], ["Si", 0.0, 0.6667, 0.5075], ["Si", 0.0, 0.1667, 0.5075], ["C", 0.1667, 0.6667, 0.4932], ["C", 0.3333, 0.0, 0.4932], ["C", 0.1667, 0.1667, 0.4932], ["C", 0.3333, 0.5, 0.4932], ["C", 0.5, 0.8333, 0.4932], ["C", 0.5, 0.3333, 0.4932], ["C", 0.6667, 0.6667, 0.4932], ["C", 0.8333, 0.0, 0.4932], ["C", 0.6667, 0.1667, 0.4932], ["C", 0.8333, 0.5, 0.4932], ["C", 0.0, 0.8333, 0.4932], ["C", 0.0, 0.3333, 0.4932], ["Si", 0.1667, 0.6667, 0.4504], ["Si", 0.3333, 0.0, 0.4504], ["Si", 0.1667, 0.1667, 0.4504], ["Si", 0.3333, 0.5, 0.4504], ["Si", 0.5, 0.8333, 0.4504], ["Si", 0.5, 0.3333, 0.4504], ["Si", 0.6667, 0.6667, 0.4504], ["Si", 0.8333, 0.0, 0.4504], ["Si", 0.6667, 0.1667, 0.4504], ["Si", 0.8333, 0.5, 0.4504], ["Si", 0.0, 0.8333, 0.4504], ["Si", 0.0, 0.3333, 0.4504], ["C", 1.0, 0.5, 0.4362], ["C", 0.1667, 0.8333, 0.4362], ["C", 0.0, 0.0, 0.4362], ["C", 0.1667, 0.3333, 0.4362], ["C", 0.3333, 0.6667, 0.4362], ["C", 0.3333, 0.1667, 0.4362], ["C", 0.5, 0.5, 0.4362], ["C", 0.6667, 0.8333, 0.4362], ["C", 0.5, 1.0, 0.4362], ["C", 0.6667, 0.3333, 0.4362], ["C", 0.8333, 0.6667, 0.4362], ["C", 0.8333, 0.1667, 0.4362], ["Si", 1.0, 0.5, 0.3932], ["Si", 0.1667, 0.8333, 0.3932], ["Si", 0.0, 0.0, 0.3932], ["Si", 0.1667, 0.3333, 0.3932], ["Si", 0.3333, 0.6667, 0.3932], ["Si", 0.3333, 0.1667, 0.3932], ["Si", 0.5, 0.5, 0.3932], ["Si", 0.6667, 0.8333, 0.3932], ["Si", 0.5, 1.0, 0.3932], ["Si", 0.6667, 0.3333, 0.3932], ["Si", 0.8333, 0.6667, 0.3932], ["Si", 0.8333, 0.1667, 0.3932], ["C", 0.1667, 0.6667, 0.3789], ["C", 0.3333, 0.0, 0.3789], ["C", 0.1667, 0.1667, 0.3789], ["C", 0.3333, 0.5, 0.3789], ["C", 0.5, 0.8333, 0.3789], ["C", 0.5, 0.3333, 0.3789], ["C", 0.6667, 0.6667, 0.3789], ["C", 0.8333, 0.0, 0.3789], ["C", 0.6667, 0.1667, 0.3789], ["C", 0.8333, 0.5, 0.3789], ["C", 0.0, 0.8333, 0.3789], ["C", 0.0, 0.3333, 0.3789], ["H", 0.1667, 0.6667, 0.3547], ["H", 0.3333, 0.0, 0.3547], ["H", 0.1667, 0.1667, 0.3547], ["H", 0.3333, 0.5, 0.3547], ["H", 0.5, 0.8333, 0.3547], ["H", 0.5, 0.3333, 0.3547], ["H", 0.6667, 0.6667, 0.3547], ["H", 0.8333, 0.0, 0.3547], ["H", 0.6667, 0.1667, 0.3547], ["H", 0.8333, 0.5, 0.3547], ["H", 0.0, 0.8333, 0.3547], ["H", 0.0, 0.3333, 0.3547], ["Si", 0.0039, 0.4995, 0.9987], ["Si", 0.1655, 0.8295, 0.9995], ["Si", 0.0092, 0.0058, 0.9996], ["Si", 0.1692, 0.3346, 0.0007], ["Si", 0.336, 0.6681, 0.0032], ["Si", 0.3385, 0.174, 0.0032], ["Si", 0.5045, 0.5044, 0.0006], ["Si", 0.6705, 0.8392, 0.9984], ["Si", 0.4946, 0.9953, 0.9985], ["Si", 0.6658, 0.3363, 0.9981], ["Si", 0.8375, 0.6706, 0.0005], ["Si", 0.8333, 0.1644, 0.9965], ["C", 0.1661, 0.6654, 0.015], ["C", 0.3318, 0.9998, 0.0136], ["C", 0.1696, 0.1701, 0.0157], ["C", 0.3357, 0.5004, 0.0148], ["C", 0.5038, 0.8363, 0.0148], ["C", 0.5052, 0.3386, 0.0156], ["C", 0.6708, 0.6723, 0.0138], ["C", 0.839, 0.0034, 0.0128], ["C", 0.6656, 0.1658, 0.0112], ["C", 0.8364, 0.5008, 0.013], ["C", 0.0037, 0.8367, 0.014], ["C", 0.9988, 0.3317, 0.0129], ["Si", 0.1657, 0.6661, 0.0574], ["Si", 0.3331, 0.9994, 0.0569], ["Si", 0.1666, 0.1671, 0.0578], ["Si", 0.3337, 0.4996, 0.0575], ["Si", 0.5014, 0.8345, 0.0572], ["Si", 0.5015, 0.3346, 0.0576], ["Si", 0.6675, 0.6681, 0.0568], ["Si", 0.8344, 0.0009, 0.0563], ["Si", 0.6666, 0.1664, 0.0557], ["Si", 0.8339, 0.4997, 0.0564], ["Si", 0.0007, 0.8342, 0.057], ["Si", 0.999, 0.3326, 0.0564], ["C", 0.1667, 0.5, 0.0713], ["C", 0.3333, 0.8333, 0.0713], ["C", 0.1667, 1.0, 0.0713], ["C", 0.3333, 0.3333, 0.0713], ["C", 0.5, 0.6667, 0.0713], ["C", 0.5, 0.1667, 0.0713], ["C", 0.6667, 0.5, 0.0713], ["C", 0.8333, 0.8333, 0.0713], ["C", 0.6667, 1.0, 0.0713], ["C", 0.8333, 0.3333, 0.0713], ["C", 0.0, 0.6667, 0.0713], ["C", 0.0, 0.1667, 0.0713], ["Si", 0.1667, 0.5, 0.1142], ["Si", 0.3333, 0.8333, 0.1142], ["Si", 0.1667, 1.0, 0.1142], ["Si", 0.3333, 0.3333, 0.1142], ["Si", 0.5, 0.6667, 0.1142], ["Si", 0.5, 0.1667, 0.1142], ["Si", 0.6667, 0.5, 0.1142], ["Si", 0.8333, 0.8333, 0.1142], ["Si", 0.6667, 1.0, 0.1142], ["Si", 0.8333, 0.3333, 0.1142], ["Si", 0.0, 0.6667, 0.1142], ["Si", 0.0, 0.1667, 0.1142], ["C", 0.1667, 0.6667, 0.1286], ["C", 0.3333, 0.0, 0.1286], ["C", 0.1667, 0.1667, 0.1286], ["C", 0.3333, 0.5, 0.1286], ["C", 0.5, 0.8333, 0.1286], ["C", 0.5, 0.3333, 0.1286], ["C", 0.6667, 0.6667, 0.1286], ["C", 0.8333, 0.0, 0.1286], ["C", 0.6667, 0.1667, 0.1286], ["C", 0.8333, 0.5, 0.1286], ["C", 0.0, 0.8333, 0.1286], ["C", 0.0, 0.3333, 0.1286], ["Si", 0.1667, 0.6667, 0.1714], ["Si", 0.3333, 0.0, 0.1714], ["Si", 0.1667, 0.1667, 0.1714], ["Si", 0.3333, 0.5, 0.1714], ["Si", 0.5, 0.8333, 0.1714], ["Si", 0.5, 0.3333, 0.1714], ["Si", 0.6667, 0.6667, 0.1714], ["Si", 0.8333, 0.0, 0.1714], ["Si", 0.6667, 0.1667, 0.1714], ["Si", 0.8333, 0.5, 0.1714], ["Si", 0.0, 0.8333, 0.1714], ["Si", 0.0, 0.3333, 0.1714], ["C", 1.0, 0.5, 0.1855], ["C", 0.1667, 0.8333, 0.1855], ["C", 0.0, 0.0, 0.1855], ["C", 0.1667, 0.3333, 0.1855], ["C", 0.3333, 0.6667, 0.1855], ["C", 0.3333, 0.1667, 0.1855], ["C", 0.5, 0.5, 0.1855], ["C", 0.6667, 0.8333, 0.1855], ["C", 0.5, 1.0, 0.1855], ["C", 0.6667, 0.3333, 0.1855], ["C", 0.8333, 0.6667, 0.1855], ["C", 0.8333, 0.1667, 0.1855], ["Si", 1.0, 0.5, 0.2285], ["Si", 0.1667, 0.8333, 0.2285], ["Si", 0.0, 0.0, 0.2285], ["Si", 0.1667, 0.3333, 0.2285], ["Si", 0.3333, 0.6667, 0.2285], ["Si", 0.3333, 0.1667, 0.2285], ["Si", 0.5, 0.5, 0.2285], ["Si", 0.6667, 0.8333, 0.2285], ["Si", 0.5, 1.0, 0.2285], ["Si", 0.6667, 0.3333, 0.2285], ["Si", 0.8333, 0.6667, 0.2285], ["Si", 0.8333, 0.1667, 0.2285], ["C", 0.1667, 0.6667, 0.2428], ["C", 0.3333, 0.0, 0.2428], ["C", 0.1667, 0.1667, 0.2428], ["C", 0.3333, 0.5, 0.2428], ["C", 0.5, 0.8333, 0.2428], ["C", 0.5, 0.3333, 0.2428], ["C", 0.6667, 0.6667, 0.2428], ["C", 0.8333, 0.0, 0.2428], ["C", 0.6667, 0.1667, 0.2428], ["C", 0.8333, 0.5, 0.2428], ["C", 0.0, 0.8333, 0.2428], ["C", 0.0, 0.3333, 0.2428], ["H", 0.1667, 0.6667, 0.2671], ["H", 0.3333, 0.0, 0.2671], ["H", 0.1667, 0.1667, 0.2671], ["H", 0.3333, 0.5, 0.2671], ["H", 0.5, 0.8333, 0.2671], ["H", 0.5, 0.3333, 0.2671], ["H", 0.6667, 0.6667, 0.2671], ["H", 0.8333, 0.0, 0.2671], ["H", 0.6667, 0.1667, 0.2671], ["H", 0.8333, 0.5, 0.2671], ["H", 0.0, 0.8333, 0.2671], ["H", 0.0, 0.3333, 0.2671], ["O", 0.8258, 0.1788, 0.8546], ["O", 0.3842, 0.4289, 0.7688], ["O", 0.5164, 0.5139, 0.9639], ["O", 0.4231, 0.182, 0.8578], ["O", 0.5493, 0.0265, 0.7267], ["O", 0.9223, 0.7233, 0.7947], ["O", 0.334, 0.6723, 0.9666], ["Nb", 0.3779, 0.1756, 0.8128], ["Hf", 0.2537, 0.9519, 0.874], ["O", 0.6705, 0.341, 0.6573], ["Nb", 0.5851, 0.6405, 0.8634], ["O", 0.147, 0.8026, 0.7673], ["Hf", 0.8162, 0.4962, 0.6853], ["O", 0.0487, 0.028, 0.9624], ["O", 0.9654, 0.835, 0.9085], ["O", 0.0005, 0.6044, 0.713], ["O", 0.2651, 0.9717, 0.8197], ["O", 0.9674, 0.8676, 0.717], ["O", 0.7511, 0.2988, 0.7087], ["O", 0.8207, 0.6663, 0.6592], ["O", 0.2529, 0.7165, 0.8212], ["Hf", 0.7732, 0.5244, 0.8147], ["O", 0.433, 0.6372, 0.8022], ["Nb", 0.9818, 0.3634, 0.7605], ["O", 0.6122, 0.6223, 0.9032], ["O", 0.2529, 0.5728, 0.9166], ["O", 0.8319, 0.1567, 0.7655], ["O", 0.1315, 0.2579, 0.9097], ["Hf", 0.519, 0.3661, 0.7571], ["O", 0.0359, 0.372, 0.7214], ["Hf", 0.7672, 0.799, 0.6941], ["O", 0.006, 0.316, 0.8075], ["O", 0.1862, 0.4995, 0.7717], ["O", 0.8298, 0.1526, 0.9587], ["O", 0.979, 0.5625, 0.8273], ["O", 0.1753, 0.363, 0.6608], ["O", 0.2653, 0.0405, 0.9165], ["Hf", 0.934, 0.9134, 0.8665], ["O", 0.477, 0.4783, 0.6586], ["Hf", 0.4768, 0.8421, 0.8188], ["Hf", 0.2676, 0.2926, 0.8721], ["O", 0.1522, 0.8634, 0.6596], ["O", 0.8253, 0.1729, 0.6581], ["O", 0.1825, 0.7705, 0.9062], ["O", 0.0576, 0.8177, 0.8524], ["O", 0.5047, 0.842, 0.9152], ["O", 0.3998, 0.3281, 0.9098], ["O", 0.3998, 0.1431, 0.7703], ["O", 0.9043, 0.479, 0.7682], ["O", 0.305, 0.1719, 0.6598], ["O", 0.6598, 0.8145, 0.6593], ["Hf", 0.396, 0.6248, 0.7512], ["O", 0.7685, 0.0034, 0.708], ["O", 0.6585, 0.1218, 0.9052], ["O", 0.4753, 0.346, 0.7134], ["Hf", 0.6629, 0.9514, 0.75], ["O", 0.7566, 0.6659, 0.8453], ["Hf", 0.9159, 0.6711, 0.747], ["Nb", 0.0963, 0.414, 0.9293], ["O", 0.6844, 0.9041, 0.7936], ["O", 0.4646, 0.9645, 0.9617], ["O", 0.1717, 0.1769, 0.7057], ["O", 0.2762, 0.9933, 0.7111], ["O", 0.0185, 0.4962, 0.9605], ["O", 0.8182, 0.9688, 0.8993], ["O", 0.3199, 0.4971, 0.7116], ["Nb", 0.1312, 0.9966, 0.6891], ["O", 0.1573, 0.8041, 0.9623], ["O", 0.5593, 0.3494, 0.8071], ["O", 0.4282, 0.9421, 0.8625], ["O", 0.2903, 0.7121, 0.7241], ["O", 0.9195, 0.9995, 0.8295], ["Nb", 0.9748, 0.6964, 0.9292], ["O", 0.9732, 0.4007, 0.898], ["O", 0.9701, 0.976, 0.6604], ["O", 0.4484, 0.8418, 0.7702], ["Hf", 0.1635, 0.5518, 0.6926], ["O", 0.9918, 0.5057, 0.6597], ["Nb", 0.6873, 0.1208, 0.6897], ["O", 0.8529, 0.6799, 0.9636], ["Hf", 0.6165, 0.1519, 0.8621], ["O", 0.3041, 0.6638, 0.6598], ["O", 0.6055, 0.7502, 0.7325], ["Hf", 0.2579, 0.4438, 0.81], ["O", 0.5791, 0.8046, 0.8538], ["Hf", 0.9624, 0.3917, 0.8526], ["Nb", 0.3368, 0.7919, 0.9351], ["O", 0.4323, 0.4692, 0.8493], ["O", 0.815, 0.5374, 0.9139], ["Hf", 0.3332, 0.9048, 0.7421], ["O", 0.7464, 0.3679, 0.8487], ["O", 0.709, 0.5366, 0.7692], ["O", 0.6529, 0.349, 0.9616], ["O", 0.3455, 0.2003, 0.9665], ["Hf", 0.5972, 0.4541, 0.9311], ["Nb", 0.2079, 0.1543, 0.9362], ["Nb", 0.1107, 0.7663, 0.812], ["O", 0.1391, 0.0758, 0.8708], ["Hf", 0.8236, 0.0978, 0.8124], ["O", 0.1702, 0.4055, 0.8541], ["Nb", 0.7067, 0.9978, 0.9271], ["Nb", 0.3342, 0.3494, 0.6881], ["O", 0.169, 0.3294, 0.9634], ["O", 0.5299, 0.027, 0.6609], ["O", 0.7545, 0.6093, 0.7138], ["O", 0.6772, 0.8626, 0.9618], ["O", 0.2518, 0.2468, 0.8189], ["O", 0.608, 0.0706, 0.819]]}, "structure_after_r2scan": {"lattice_angstrom": [[9.228, 5.328, 0.0], [-9.228, 5.328, 0.0], [0.0, 0.0, 44.077]], "sites_fractional": [["Si", 0.9963, 0.4971, 0.6214], ["Si", 0.1614, 0.8328, 0.6222], ["Si", 0.9908, 0.9917, 0.6229], ["Si", 0.1645, 0.3334, 0.6232], ["Si", 0.3261, 0.6625, 0.6232], ["Si", 0.3268, 0.1617, 0.6213], ["Si", 0.4935, 0.4931, 0.621], ["Si", 0.661, 0.8248, 0.6226], ["Si", 0.5022, 0.0001, 0.623], ["Si", 0.6625, 0.3301, 0.62], ["Si", 0.8286, 0.6628, 0.6212], ["Si", 0.8305, 0.1642, 0.621], ["C", 0.1622, 0.6657, 0.6081], ["C", 0.3328, 0.9975, 0.6086], ["C", 0.1593, 0.1626, 0.6087], ["C", 0.3297, 0.4985, 0.6076], ["C", 0.4959, 0.8298, 0.6093], ["C", 0.4942, 0.3276, 0.6069], ["C", 0.6616, 0.6607, 0.6074], ["C", 0.8277, 0.9951, 0.6083], ["C", 0.6647, 0.1642, 0.6069], ["C", 0.831, 0.4981, 0.607], ["C", 0.9948, 0.83, 0.6072], ["C", 0.9982, 0.3313, 0.608], ["Si", 0.1658, 0.6666, 0.565], ["Si", 0.3338, 0.9996, 0.5651], ["Si", 0.1648, 0.1659, 0.5653], ["Si", 0.3326, 0.4998, 0.5649], ["Si", 0.4991, 0.8326, 0.5655], ["Si", 0.4987, 0.3321, 0.5644], ["Si", 0.6656, 0.6655, 0.5647], ["Si", 0.8325, 0.9989, 0.565], ["Si", 0.6661, 0.1658, 0.5644], ["Si", 0.8334, 0.5002, 0.5644], ["Si", 0.999, 0.8327, 0.5647], ["Si", 0.0001, 0.3331, 0.5649], ["C", 0.1667, 0.5, 0.5505], ["C", 0.3333, 0.8333, 0.5505], ["C", 0.1667, 1.0, 0.5505], ["C", 0.3333, 0.3333, 0.5505], ["C", 0.5, 0.6667, 0.5505], ["C", 0.5, 0.1667, 0.5505], ["C", 0.6667, 0.5, 0.5505], ["C", 0.8333, 0.8333, 0.5505], ["C", 0.6667, 1.0, 0.5505], ["C", 0.8333, 0.3333, 0.5505], ["C", 0.0, 0.6667, 0.5505], ["C", 0.0, 0.1667, 0.5505], ["Si", 0.1667, 0.5, 0.5075], ["Si", 0.3333, 0.8333, 0.5075], ["Si", 0.1667, 1.0, 0.5075], ["Si", 0.3333, 0.3333, 0.5075], ["Si", 0.5, 0.6667, 0.5075], ["Si", 0.5, 0.1667, 0.5075], ["Si", 0.6667, 0.5, 0.5075], ["Si", 0.8333, 0.8333, 0.5075], ["Si", 0.6667, 1.0, 0.5075], ["Si", 0.8333, 0.3333, 0.5075], ["Si", 0.0, 0.6667, 0.5075], ["Si", 0.0, 0.1667, 0.5075], ["C", 0.1667, 0.6667, 0.4932], ["C", 0.3333, 0.0, 0.4932], ["C", 0.1667, 0.1667, 0.4932], ["C", 0.3333, 0.5, 0.4932], ["C", 0.5, 0.8333, 0.4932], ["C", 0.5, 0.3333, 0.4932], ["C", 0.6667, 0.6667, 0.4932], ["C", 0.8333, 0.0, 0.4932], ["C", 0.6667, 0.1667, 0.4932], ["C", 0.8333, 0.5, 0.4932], ["C", 0.0, 0.8333, 0.4932], ["C", 0.0, 0.3333, 0.4932], ["Si", 0.1667, 0.6667, 0.4504], ["Si", 0.3333, 0.0, 0.4504], ["Si", 0.1667, 0.1667, 0.4504], ["Si", 0.3333, 0.5, 0.4504], ["Si", 0.5, 0.8333, 0.4504], ["Si", 0.5, 0.3333, 0.4504], ["Si", 0.6667, 0.6667, 0.4504], ["Si", 0.8333, 0.0, 0.4504], ["Si", 0.6667, 0.1667, 0.4504], ["Si", 0.8333, 0.5, 0.4504], ["Si", 0.0, 0.8333, 0.4504], ["Si", 0.0, 0.3333, 0.4504], ["C", 1.0, 0.5, 0.4362], ["C", 0.1667, 0.8333, 0.4362], ["C", 0.0, 0.0, 0.4362], ["C", 0.1667, 0.3333, 0.4362], ["C", 0.3333, 0.6667, 0.4362], ["C", 0.3333, 0.1667, 0.4362], ["C", 0.5, 0.5, 0.4362], ["C", 0.6667, 0.8333, 0.4362], ["C", 0.5, 1.0, 0.4362], ["C", 0.6667, 0.3333, 0.4362], ["C", 0.8333, 0.6667, 0.4362], ["C", 0.8333, 0.1667, 0.4362], ["Si", 1.0, 0.5, 0.3932], ["Si", 0.1667, 0.8333, 0.3932], ["Si", 0.0, 0.0, 0.3932], ["Si", 0.1667, 0.3333, 0.3932], ["Si", 0.3333, 0.6667, 0.3932], ["Si", 0.3333, 0.1667, 0.3932], ["Si", 0.5, 0.5, 0.3932], ["Si", 0.6667, 0.8333, 0.3932], ["Si", 0.5, 1.0, 0.3932], ["Si", 0.6667, 0.3333, 0.3932], ["Si", 0.8333, 0.6667, 0.3932], ["Si", 0.8333, 0.1667, 0.3932], ["C", 0.1667, 0.6667, 0.3789], ["C", 0.3333, 0.0, 0.3789], ["C", 0.1667, 0.1667, 0.3789], ["C", 0.3333, 0.5, 0.3789], ["C", 0.5, 0.8333, 0.3789], ["C", 0.5, 0.3333, 0.3789], ["C", 0.6667, 0.6667, 0.3789], ["C", 0.8333, 0.0, 0.3789], ["C", 0.6667, 0.1667, 0.3789], ["C", 0.8333, 0.5, 0.3789], ["C", 0.0, 0.8333, 0.3789], ["C", 0.0, 0.3333, 0.3789], ["H", 0.1667, 0.6667, 0.3547], ["H", 0.3333, 0.0, 0.3547], ["H", 0.1667, 0.1667, 0.3547], ["H", 0.3333, 0.5, 0.3547], ["H", 0.5, 0.8333, 0.3547], ["H", 0.5, 0.3333, 0.3547], ["H", 0.6667, 0.6667, 0.3547], ["H", 0.8333, 0.0, 0.3547], ["H", 0.6667, 0.1667, 0.3547], ["H", 0.8333, 0.5, 0.3547], ["H", 0.0, 0.8333, 0.3547], ["H", 0.0, 0.3333, 0.3547], ["Si", 0.0083, 0.5033, 0.9981], ["Si", 0.1665, 0.8329, 0.0025], ["Si", 0.0028, 0.0037, 0.0021], ["Si", 0.1683, 0.3339, 0.0014], ["Si", 0.338, 0.6702, 0.0014], ["Si", 0.3327, 0.1691, 0.0017], ["Si", 0.5055, 0.5055, 0.9986], ["Si", 0.6731, 0.8394, 0.0001], ["Si", 0.4965, 0.9948, 0.9975], ["Si", 0.6679, 0.3382, 0.9965], ["Si", 0.838, 0.6711, 0.9999], ["Si", 0.8363, 0.1668, 0.9985], ["C", 0.1695, 0.6671, 0.015], ["C", 0.3354, 0.0016, 0.0137], ["C", 0.1684, 0.1692, 0.0159], ["C", 0.3369, 0.5018, 0.0137], ["C", 0.5039, 0.8363, 0.0143], ["C", 0.5022, 0.3362, 0.0132], ["C", 0.6709, 0.6705, 0.0137], ["C", 0.837, 0.0043, 0.0151], ["C", 0.6657, 0.167, 0.0105], ["C", 0.8382, 0.5019, 0.0123], ["C", 0.0012, 0.8358, 0.0152], ["C", 0.0007, 0.3351, 0.0134], ["Si", 0.1665, 0.6658, 0.0574], ["Si", 0.3343, 0.0004, 0.057], ["Si", 0.1668, 0.1671, 0.0579], ["Si", 0.3344, 0.5002, 0.057], ["Si", 0.5008, 0.8343, 0.057], ["Si", 0.5008, 0.3343, 0.0565], ["Si", 0.6674, 0.6673, 0.0568], ["Si", 0.8338, 0.0009, 0.0573], ["Si", 0.6659, 0.1665, 0.0556], ["Si", 0.8343, 0.4999, 0.0561], ["Si", 0.9994, 0.8333, 0.0576], ["Si", 0.9995, 0.3334, 0.0567], ["C", 0.1667, 0.5, 0.0713], ["C", 0.3333, 0.8333, 0.0713], ["C", 0.1667, 1.0, 0.0713], ["C", 0.3333, 0.3333, 0.0713], ["C", 0.5, 0.6667, 0.0713], ["C", 0.5, 0.1667, 0.0713], ["C", 0.6667, 0.5, 0.0713], ["C", 0.8333, 0.8333, 0.0713], ["C", 0.6667, 1.0, 0.0713], ["C", 0.8333, 0.3333, 0.0713], ["C", 0.0, 0.6667, 0.0713], ["C", 0.0, 0.1667, 0.0713], ["Si", 0.1667, 0.5, 0.1142], ["Si", 0.3333, 0.8333, 0.1142], ["Si", 0.1667, 1.0, 0.1142], ["Si", 0.3333, 0.3333, 0.1142], ["Si", 0.5, 0.6667, 0.1142], ["Si", 0.5, 0.1667, 0.1142], ["Si", 0.6667, 0.5, 0.1142], ["Si", 0.8333, 0.8333, 0.1142], ["Si", 0.6667, 1.0, 0.1142], ["Si", 0.8333, 0.3333, 0.1142], ["Si", 0.0, 0.6667, 0.1142], ["Si", 0.0, 0.1667, 0.1142], ["C", 0.1667, 0.6667, 0.1286], ["C", 0.3333, 0.0, 0.1286], ["C", 0.1667, 0.1667, 0.1286], ["C", 0.3333, 0.5, 0.1286], ["C", 0.5, 0.8333, 0.1286], ["C", 0.5, 0.3333, 0.1286], ["C", 0.6667, 0.6667, 0.1286], ["C", 0.8333, 0.0, 0.1286], ["C", 0.6667, 0.1667, 0.1286], ["C", 0.8333, 0.5, 0.1286], ["C", 0.0, 0.8333, 0.1286], ["C", 0.0, 0.3333, 0.1286], ["Si", 0.1667, 0.6667, 0.1714], ["Si", 0.3333, 0.0, 0.1714], ["Si", 0.1667, 0.1667, 0.1714], ["Si", 0.3333, 0.5, 0.1714], ["Si", 0.5, 0.8333, 0.1714], ["Si", 0.5, 0.3333, 0.1714], ["Si", 0.6667, 0.6667, 0.1714], ["Si", 0.8333, 0.0, 0.1714], ["Si", 0.6667, 0.1667, 0.1714], ["Si", 0.8333, 0.5, 0.1714], ["Si", 0.0, 0.8333, 0.1714], ["Si", 0.0, 0.3333, 0.1714], ["C", 1.0, 0.5, 0.1855], ["C", 0.1667, 0.8333, 0.1855], ["C", 0.0, 0.0, 0.1855], ["C", 0.1667, 0.3333, 0.1855], ["C", 0.3333, 0.6667, 0.1855], ["C", 0.3333, 0.1667, 0.1855], ["C", 0.5, 0.5, 0.1855], ["C", 0.6667, 0.8333, 0.1855], ["C", 0.5, 1.0, 0.1855], ["C", 0.6667, 0.3333, 0.1855], ["C", 0.8333, 0.6667, 0.1855], ["C", 0.8333, 0.1667, 0.1855], ["Si", 1.0, 0.5, 0.2285], ["Si", 0.1667, 0.8333, 0.2285], ["Si", 0.0, 0.0, 0.2285], ["Si", 0.1667, 0.3333, 0.2285], ["Si", 0.3333, 0.6667, 0.2285], ["Si", 0.3333, 0.1667, 0.2285], ["Si", 0.5, 0.5, 0.2285], ["Si", 0.6667, 0.8333, 0.2285], ["Si", 0.5, 1.0, 0.2285], ["Si", 0.6667, 0.3333, 0.2285], ["Si", 0.8333, 0.6667, 0.2285], ["Si", 0.8333, 0.1667, 0.2285], ["C", 0.1667, 0.6667, 0.2428], ["C", 0.3333, 0.0, 0.2428], ["C", 0.1667, 0.1667, 0.2428], ["C", 0.3333, 0.5, 0.2428], ["C", 0.5, 0.8333, 0.2428], ["C", 0.5, 0.3333, 0.2428], ["C", 0.6667, 0.6667, 0.2428], ["C", 0.8333, 0.0, 0.2428], ["C", 0.6667, 0.1667, 0.2428], ["C", 0.8333, 0.5, 0.2428], ["C", 0.0, 0.8333, 0.2428], ["C", 0.0, 0.3333, 0.2428], ["H", 0.1667, 0.6667, 0.2671], ["H", 0.3333, 0.0, 0.2671], ["H", 0.1667, 0.1667, 0.2671], ["H", 0.3333, 0.5, 0.2671], ["H", 0.5, 0.8333, 0.2671], ["H", 0.5, 0.3333, 0.2671], ["H", 0.6667, 0.6667, 0.2671], ["H", 0.8333, 0.0, 0.2671], ["H", 0.6667, 0.1667, 0.2671], ["H", 0.8333, 0.5, 0.2671], ["H", 0.0, 0.8333, 0.2671], ["H", 0.0, 0.3333, 0.2671], ["O", 0.8291, 0.1378, 0.8572], ["O", 0.4259, 0.4057, 0.7609], ["O", 0.5276, 0.521, 0.9618], ["O", 0.4301, 0.1604, 0.8551], ["O", 0.5484, 0.994, 0.7263], ["O", 0.926, 0.6791, 0.7959], ["O", 0.3412, 0.675, 0.9643], ["Nb", 0.3807, 0.134, 0.8096], ["Hf", 0.257, 0.9467, 0.875], ["O", 0.6686, 0.3355, 0.6565], ["Nb", 0.5928, 0.5797, 0.8643], ["O", 0.1525, 0.7738, 0.77], ["Hf", 0.8146, 0.4775, 0.685], ["O", 0.0136, 0.0133, 0.9649], ["O", 0.0451, 0.8876, 0.916], ["O", 0.9994, 0.5752, 0.7137], ["O", 0.2647, 0.9388, 0.8248], ["O", 0.9714, 0.8481, 0.7164], ["O", 0.7366, 0.2741, 0.709], ["O", 0.8215, 0.6546, 0.6591], ["O", 0.2683, 0.6997, 0.8208], ["Hf", 0.7841, 0.4655, 0.811], ["O", 0.4247, 0.5826, 0.7979], ["Nb", 0.9873, 0.3203, 0.7606], ["O", 0.7357, 0.6916, 0.895], ["O", 0.2814, 0.5782, 0.9127], ["O", 0.8325, 0.1174, 0.7674], ["O", 0.1811, 0.2661, 0.9128], ["Hf", 0.5368, 0.3182, 0.7524], ["O", 0.0235, 0.3402, 0.7205], ["Hf", 0.7713, 0.7791, 0.6928], ["O", 0.0036, 0.2701, 0.8102], ["O", 0.1911, 0.4266, 0.7699], ["O", 0.843, 0.1594, 0.9612], ["O", 0.995, 0.5289, 0.8305], ["O", 0.1743, 0.3482, 0.6607], ["O", 0.3078, 0.1072, 0.9085], ["Hf", 0.9302, 0.881, 0.8732], ["O", 0.4774, 0.4682, 0.658], ["Hf", 0.4848, 0.7801, 0.8156], ["Hf", 0.3043, 0.2677, 0.8757], ["O", 0.1524, 0.8489, 0.6588], ["O", 0.8244, 0.1643, 0.6584], ["O", 0.2076, 0.7753, 0.9102], ["O", 0.0525, 0.7852, 0.8571], ["O", 0.5571, 0.8285, 0.9148], ["O", 0.5096, 0.4275, 0.8978], ["O", 0.3994, 0.0833, 0.7684], ["O", 0.9267, 0.4473, 0.7714], ["O", 0.3074, 0.1567, 0.6587], ["O", 0.6631, 0.8064, 0.6593], ["Hf", 0.4005, 0.5834, 0.7497], ["O", 0.7733, 0.9861, 0.7077], ["O", 0.6842, 0.1154, 0.9081], ["O", 0.4875, 0.3162, 0.7087], ["Hf", 0.6644, 0.9191, 0.7488], ["O", 0.7228, 0.5766, 0.8377], ["Hf", 0.9241, 0.6433, 0.7473], ["Nb", 0.1292, 0.4286, 0.9304], ["O", 0.6884, 0.863, 0.7921], ["O", 0.4736, 0.9601, 0.9596], ["O", 0.1814, 0.1568, 0.706], ["O", 0.2693, 0.9524, 0.7113], ["O", 0.0376, 0.5139, 0.9596], ["O", 0.8796, 0.9989, 0.9061], ["O", 0.3167, 0.4647, 0.7102], ["Nb", 0.1333, 0.9746, 0.6893], ["O", 0.1529, 0.8189, 0.9659], ["O", 0.5713, 0.2913, 0.8017], ["O", 0.4341, 0.9355, 0.8787], ["O", 0.2836, 0.6718, 0.7251], ["O", 0.8776, 0.9273, 0.8354], ["Nb", 0.0218, 0.711, 0.9328], ["O", 0.9954, 0.3692, 0.9], ["O", 0.9763, 0.9667, 0.6605], ["O", 0.4539, 0.8029, 0.7685], ["Hf", 0.1634, 0.5223, 0.6915], ["O", 0.9909, 0.493, 0.6593], ["Nb", 0.6849, 0.0977, 0.6899], ["O", 0.8471, 0.6726, 0.9619], ["Hf", 0.6229, 0.1186, 0.8649], ["O", 0.3016, 0.6497, 0.6598], ["O", 0.6092, 0.723, 0.7298], ["Hf", 0.2587, 0.3879, 0.8115], ["O", 0.5424, 0.7159, 0.8533], ["Hf", 0.9743, 0.3481, 0.8537], ["Nb", 0.3892, 0.8008, 0.9299], ["O", 0.4254, 0.4137, 0.843], ["O", 0.8725, 0.5609, 0.9132], ["Hf", 0.3313, 0.8689, 0.743], ["O", 0.7565, 0.323, 0.8468], ["O", 0.7251, 0.4868, 0.7654], ["O", 0.6667, 0.3622, 0.9597], ["O", 0.3106, 0.1639, 0.9644], ["Hf", 0.6662, 0.5139, 0.9326], ["Nb", 0.164, 0.1043, 0.9356], ["Nb", 0.1095, 0.7309, 0.816], ["O", 0.1358, 0.0624, 0.867], ["Hf", 0.8187, 0.0514, 0.815], ["O", 0.1773, 0.3584, 0.855], ["Nb", 0.7457, 0.0078, 0.9304], ["Nb", 0.3435, 0.327, 0.6869], ["O", 0.1631, 0.3256, 0.9643], ["O", 0.5305, 0.0162, 0.6607], ["O", 0.7617, 0.5925, 0.7136], ["O", 0.6909, 0.8635, 0.9638], ["O", 0.2483, 0.1954, 0.8059], ["O", 0.6019, 0.0064, 0.8251]]}, "definitions": "The barrier for holes is the channel's valence edge less the insulator's, and that for electrons is the insulator's conduction edge less the channel's. By our own rule, the glass's valence edge passes over one filled level for every 20 anions, which in oxides usually puts it 0.2 to 0.7 eV under the highest, and with nitrogen can put it further. Its conduction edge passes over up to as many empty levels that are spread over fewer than ten atoms.", "run_times": ["r²SCAN and HSE06 on the channel's crystal (8 atoms): 8 s on 16 vCPUs (Intel Xeon).", "melt, quench and vibrations of the glass with PET-MAD, 6 runs (96 atoms): 1,964 to 2,461 s each on 4 vCPUs (AMD EPYC).", "r²SCAN relaxation of the glass in the DFT code, 6 runs (96 atoms): 124 to 821 s each on 16 vCPUs (AMD EPYC).", "levels of the glass in the DFT code, once with HSE06 and twice with dielectric-dependent PBE0, 6 runs (96 atoms): 454 to 756 s each on 16 vCPUs (AMD EPYC, Intel Xeon).", "melt and quench of the insulator on the channel with PET-MAD, 10 runs (276 atoms): 1,197 to 3,746 s each on 16 vCPUs (AMD EPYC, Intel Xeon).", "r²SCAN relaxation of the stack in the DFT code, 10 runs (372 atoms): 274 to 1,148 s each on 16 vCPUs (AMD EPYC, Intel Xeon)."]}